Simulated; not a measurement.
{"fragment": "N2", "formula": "N2", "covered_by": "Si*, 19 in the cell, or 16.9 a nm²", "face": "Mo(110)", "about": "Part of a network of reactions for the thermal atomic layer deposition of Mo on itself. The slab was cut from the crystal at rev-vdW-DF2's lattice (a = 3.149 Å), and is 6.7 Å thick, with its lowest 50% of atoms held. In rev-vdW-DF2's tests of this slab with Cl, CO and an adatom, a finer k-mesh than the energies' moved an energy of adsorption by up to 0.03 eV (1.5%), a wider cell (where the site was the same) by 0.02 eV (0.8%), and more held layers by 0.02 eV (0.9%), where the percentages are of those energies' mean size. ", "method": "Plane-wave PAW DFT in our DFT code. rev-vdW-DF2 made the structures and vibrations, from starts that learned potentials proposed, and r²SCAN+rVV10, optB88-vdW and RPBE are single points on those structures. optB88-vdW is close kin to rev-vdW-DF2, so their agreement shows little. RPBE has no dispersion, so it binds large fragments too weakly, to the slab and to each other. A star marks what is adsorbed. Energies are electronic, with no zero-point energy unless they say so. PET-MAD ran with D3 dispersion. The slab is Mo64, with its lowest 32 atoms held, in a cell of 1.12 nm² by 25 Å, with a dipole correction. Its k-mesh is 2×2 shifted for structures and 3×3 for energies, which are extrapolated from a Gaussian smearing of 0.2 eV. Each energy had a search for lower electronic states. rev-vdW-DF2's also tested for a magnet, and the other methods have spin only where it found one. In a bond or a structure the slab's atoms are marked (s) and the layer's (l), and z is from the slab's highest atom under the layer alone. Atoms count as bonded within 1.22 times the sum of their covalent radii plus 0.1 Å, and hollows of different stacking aren't told apart. Wavenumbers are with the slab held still, so by the reduced mass the stretch of a bond to one of its atoms is too low, by up to about half where that atom is much the lighter. The layer is held still too, so the stretch of a heavy atom's bond to one of its light atoms can be several times too low. The layer serves as the surface. Its atoms stay near their places in the lowest arrangement found in which all touch the slab, and none of the slab's moves by over about 1.8 Å. Each energy is taken against that layer alone. Whatever the equation names is added to the whole layer. Whether such a layer would form, or last at a process's temperature, isn't tested here.", "the_layer_alone_in_rev-vdW-DF2": {"copies_by_their_bonds": {"Si to 3 Mo": 14, "no bond to the slab": 2, "Si to 4 Mo": 2, "Si to 1 Mo": 1}, "contacts_of_bonding_length_between_copies": {"Si–Si": 34}}, "known_errors": ["Against 9 binding energies of H, O and small molecules on Ru, Rh and Ir, derived from measurements, the mean absolute error was 0.33 eV (29% of the mean size) in rev-vdW-DF2, 0.49 (43%) in r²SCAN+rVV10, 0.33 (29%) in optB88-vdW and 0.29 (25%) in RPBE. In rev-vdW-DF2, all of them were too strong. RPBE's error is mostly that of NH₃ and two alkanes, which it binds too weakly or not at all. In rev-vdW-DF2, 7 differences between them of over 0.2 eV (0.61 on average) were 25% off, and 100% had the right sign. So rev-vdW-DF2 missed our pass mark (0.2 eV and 25%, with differences under 50% off and 85% right in sign). Trends between faces are barely tested. No measured case had a halogen, a precursor or a large ligand, or was on Mo or a compound.", "That check is of clean faces. Among spectators only two values were checked, water's binding among O on Ru and CO's barrier to burning among O on Rh (with 0.44 of a layer, against the measured 0.5), and the mean absolute error was 0.18 eV (20% of the mean size) in rev-vdW-DF2, 0.33 (37%) in r²SCAN+rVV10, 0.18 (21%) in optB88-vdW and 0.27 (30%) in RPBE. These are too few for a pass.", "A lower arrangement may exist. A fragment that is no step's reactant has seldom had such a start.", "Of 161 random states and tops on covered faces, a search twice as long from another seed found one lower by over 0.1 eV for 29 (18%), by 1.12 eV at most, and only a higher one for 25. It found one for 1 of the 2 that had none.", "In 14 random cases with no spin in the narrower cells, VASP's r²SCAN+rVV10 gave the saddles' heights over their two ends within 0.008 eV of this program's on average (1.0% of their mean size), and 0.04 eV at worst."], "search": "The learned potential PET-MAD relaxed 40 starts, and then 16 changes to the lowest. Another learned potential relaxed the lowest again, with more starts. DFT relaxed 5 of the proposed structures.", "reaction": "N2(g) → N2*", "its_energy_eV": {"covered": {"rev-vdW-DF2": -0.13, "r²SCAN+rVV10": -0.13, "optB88-vdW": -0.16, "RPBE": 0.06, "range": "0.22 eV, 183% of their mean size (0.03 eV without RPBE)", "signs": "differ, but only by RPBE's"}, "clean": {"rev-vdW-DF2": -1.61, "r²SCAN+rVV10": -1.8, "optB88-vdW": -1.5, "RPBE": -0.78}}, "rise_from_the_clean_face_eV": {"rev-vdW-DF2": 1.48, "r²SCAN+rVV10": 1.67, "optB88-vdW": 1.34, "RPBE": 0.83, "range": "0.84 eV, 63% of their mean size (0.33 eV without RPBE)", "signs": "agree"}, "in_rev-vdW-DF2": {"bonded": "no bond to the slab", "bonded_on_the_clean_face": "N to 3 Mo (×2)", "bonds_to_the_slab_Å": "none, and the nearest contact is 3.80 Å", "own_bonds_Å": {"N1–N2": 1.1}, "bader_charge_e": -0.03, "bader_charges_e": {"N1": -0.02, "N2": -0.01}, "work_function_eV": {"the_layer_alone": 4.85, "with_it": 4.85}, "wavenumbers_cm-1": "21i 22 26 52 67 2340", "structure_Å": "N1 0.00 0.00 5.48; N2 -0.61 -0.91 5.50"}, "notes": ["N2* is bound differently on the clean face (N to 3 Mo (×2)), so the two faces' values are of unlike states."], "run_times": ["a search for a fragment's layers with the learned potential PET-MAD (89 atoms): 1,412 s on 16 vCPUs (AMD EPYC).", "anneals by molecular dynamics, and relaxations with a learned potential, and not DFT (83 atoms): 107 s on one shared H100.", "relaxations with a learned potential, and not DFT, 2 runs (83 to 85 atoms): 2 to 6 s each on one shared H100.", "rev-vdW-DF2 relaxation of a slab in our DFT code, 9 runs (83 to 85 atoms): 49 to 376 s each on 16 vCPUs (AMD EPYC, Intel Xeon).", "rev-vdW-DF2 single point on a slab in our DFT code, with a search for lower electronic states, 4 runs (83 to 85 atoms): 28 to 1,250 s each on 16 vCPUs (AMD EPYC, Intel Xeon).", "a search for a fragment's poses with the learned potential PET-MAD (85 atoms): 134 s on 16 vCPUs (AMD EPYC).", "r²SCAN+rVV10 single point on a slab in our DFT code, with a search for lower electronic states, 2 runs (83 to 85 atoms): 182 to 258 s each on 16 vCPUs (AMD EPYC, Intel Xeon).", "optB88-vdW single point on a slab in our DFT code, with a search for lower electronic states, 2 runs (83 to 85 atoms): 68 to 69 s each on 16 vCPUs (AMD EPYC, Intel Xeon).", "RPBE single point on a slab in our DFT code, with a search for lower electronic states, 2 runs (83 to 85 atoms): 53 to 54 s each on 16 vCPUs (AMD EPYC, Intel Xeon).", "rev-vdW-DF2 force constants of an adsorbate by finite differences in our DFT code (85 atoms): 191 s on 16 vCPUs (AMD EPYC)."]}